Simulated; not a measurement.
{"formula": "Co2Br3Cl", "space_group": "Pmm2", "property": "magnetic ground state among collinear orders", "method": {"name": "r²SCAN+U+rVV10 (U = 2.3 eV on Co)", "program": "dft", "known_error": "On oxides and halides with a U in our tests, it told rightly whether a magnet has a net moment or is an antiferromagnet in 158 of 184, missed measured ordered moments by 0.3 μB on average, and gave an order to 10 of 11 that really have none. Its competing phases and elements may have used any of our builds. Put on one zero, their energies agreed within 0.13 meV per atom in nine of ten, but about one magnetic run in fifty ended in another state."}, "notes": ["The moments are spins alone, and a site's is that within a sphere whose radius is about 0.4 of its atom's shortest bond.", "A label such as Co1 counts that element's sites, in the structure's order.", "In our tests on five chlorides and bromides, the gap in r²SCAN with a U was up to 1.5 eV too narrow."], "caution": "Some of these results are doubtful; see the notes after them.", "structure": {"cell": {"a": 3.794, "b": 3.836, "c": 11.136}, "sites": [["Co", "1a", 0, 0, 0], ["Co", "1d", 0.5, 0.5, 0.4851], ["Br", "1b", 0, 0.5, 0.3511], ["Br", "1b", 0, 0.5, 0.8678], ["Br", "1c", 0.5, 0, 0.6176], ["Cl", "1c", 0.5, 0, 0.1159]], "relaxed_in": "r²SCAN+U+rVV10 (U = 2.3 eV on Co)", "starting_structure": "a calculated one from the Open Quantum Materials Database"}, "values": {"magnetic_order": "antiferromagnetic", "kind_of_order_is_decided_in_this_method": true, "net_moment_μB_per_formula_unit": 0.0, "site_moments_μB": {"Co1": [2.57, -2.57], "Co2": [2.58, -2.58]}, "list_of_orders": [{"order": "the ground state's order (spins opposed in all of the Co1–Co1 pairs at 3.80 Å, all of the Co2–Co2 pairs at 3.80 Å, all of the Co1–Co1 pairs at 3.85 Å and half of the Co1–Co2 pairs at 6.04 Å)", "energy_meV_per_magnetic_atom": -29}, {"order": "spins opposed in all of the Co1–Co1 pairs at 3.80 Å, all of the Co2–Co2 pairs at 3.80 Å, none of the Co1–Co1 pairs at 3.85 Å and half of the Co1–Co2 pairs at 6.04 Å", "energy_meV_per_magnetic_atom": -15.9}, {"order": "spins opposed in none of the Co1–Co1 pairs at 3.80 Å, all of the Co2–Co2 pairs at 3.80 Å, all of the Co1–Co1 pairs at 3.85 Å and half of the Co1–Co2 pairs at 6.04 Å", "energy_meV_per_magnetic_atom": -15.5}, {"order": "parallel spins", "energy_meV_per_magnetic_atom": 0}]}, "ground_state": {"method": "r²SCAN+U+rVV10", "program": "dft", "energy_above_hull_meV_per_atom": 56}, "notes_on_the_results": {"notes": ["By their coarse meshes of k-points, the list's energies can be several meV off.", "Spins are opposed in all of the Co1–Co1 pairs at 3.79 Å and in all of the Co2–Co2 pairs at 3.79 Å. The spins form alternating (110) layers, 2.7 Å apart.", "This is the lowest state found from ten collinear starts. The list's distances and energies, per Co, are from rougher runs with fewer k-points, on the structure relaxed from parallel spins. With the two compared states relaxed and with the full k-points, this state lies 29 meV per Co below parallel spins. The list leaves out further states, from −15.2 up.", "The electrons with a U may settle in several states, and this is the lowest that a search found in this cell."]}}